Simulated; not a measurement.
{"formula": "Ba2FeO3F", "space_group": "P4/nmm", "property": "relaxed structure and formation energy", "method": {"name": "r²SCAN+U (U = 2.5 eV on Fe)", "program": "dft", "known_error": "On oxides and halides with a U in our tests, it missed measured formation enthalpies by 0.03 eV per atom and volumes by 1% on average. Its competing phases and elements may have used one too. Put on one zero, their energies agreed within 0.13 meV per atom in nine of ten, but about one magnetic run in fifty ended in another state."}, "notes": ["A learned potential took the relaxation's first steps, and DFT finished it. No distortion of lower symmetry was looked for, except any that an order of spins or orbitals brings, so the crystal may be unstable against one.", "The hull is built from a list of measured and predicted phases of these elements, in the same method. Most of those were relaxed by a learned potential and then loosely by DFT, which in a few left the potential's cell as it was.", "The energies of the metals with a U, and of O₂, F₂ and Cl₂, each have a shift that is fitted to measured formation enthalpies.", "In our tests on fluorides of Cr and Co, the method favoured the metal's higher valence by about 0.2 eV per metal atom, which bears on the energy above the hull.", "A label such as Ba1 counts that element's sites, in the structure's order.", "The formation energy is relative to bcc Ba, Fe's fitted energy, O₂'s fitted energy and F₂'s fitted energy.", "Our list of phases has no other structure of this formula, so none was compared.", "Its gap is called direct or indirect in the zone of the magnetic cell, which is twice as large as the crystal's primitive cell and folds its bands.", "In our tests on oxides, the gap in r²SCAN with a U missed measured ones by 0.5 eV on average, and was about as often too wide as too narrow.", "r²SCAN+U can choose the wrong magnetic order, or give one to a crystal that really has none."], "values": {"formation_energy_eV_per_atom": -2.861, "energy_above_hull_meV_per_atom": 0, "band_gap_eV": 2.8, "gap_is_direct": false, "least_direct_gap_eV": 2.83, "density_g_per_cm3": 5.93, "volume_Å3_per_atom": 15.89, "magnetic_order": "antiferromagnetic", "kind_of_order_is_decided_in_this_method": true, "net_moment_μB_per_formula_unit": 0.0, "dimensions_of_bonding": 3, "is_polar": false, "nearest_neighbours_Å": {"Fe–O": 1.91, "Ba–O": 2.68, "Ba–F": 2.74}, "neighbours": {"Ba1": "9 O (1 at 2.74, 4 at 2.82 and 4 at 2.86 Å)", "Ba2": "4 O at 2.68 Å and 5 F (1 at 2.74 and 4 at 2.90 Å)", "Fe": "5 O (1 at 1.91 and 4 at 2.02 Å) [FeO₅ square pyramid]", "O1": "1 Fe at 1.91 Å and 5 Ba (1 at 2.74 and 4 at 2.82 Å)", "O2": "2 Fe at 2.02 Å (161° apart) and 4 Ba (2 at 2.68 and 2 at 2.86 Å)", "F": "5 Ba (1 at 2.74 and 4 at 2.90 Å)"}, "shortest_distances_of_other_pairs_Å": {"Ba–Fe": 3.29, "Ba–Ba": 3.84, "Fe–Fe": 3.98}, "lowest_mixture_of_other_formulas": [{"formula": "Ba3Fe2O6", "space_group": "I4/mmm", "share_of_atoms": 0.786, "formation_energy_eV_per_atom": -2.464, "structure_is_by_analogy": true}, {"formula": "BaF2", "space_group": "Fm-3m", "share_of_atoms": 0.214, "formation_energy_eV_per_atom": -4.197, "structure_is_from": "the Materials Project"}], "energy_above_that_mixture_meV_per_atom": -26}, "structure": {"origin_choice": 2, "cell": {"a": 3.977, "c": 14.068}, "sites": [["Ba", "2c", 0.25, 0.25, 0.1044], ["Ba", "2c", 0.25, 0.25, 0.3773], ["Fe", "2c", 0.25, 0.25, 0.7738], ["O", "2c", 0.25, 0.25, 0.9098], ["O", "4f", 0.75, 0.25, 0.25], ["F", "2c", 0.25, 0.25, 0.572]], "relaxed_in": "r²SCAN+U (U = 2.5 eV on Fe)", "before_relaxation": {"source": "a calculated one from the Open Quantum Materials Database", "space_group": "P4/nmm", "origin_choice": 2, "cell": {"a": 3.989, "c": 13.938}, "sites": [["Ba", "2c", 0.25, 0.25, 0.1047], ["Ba", "2c", 0.25, 0.25, 0.3783], ["Fe", "2c", 0.25, 0.25, 0.7734], ["O", "2c", 0.25, 0.25, 0.9108], ["O", "4f", 0.75, 0.25, 0.2502], ["F", "2c", 0.25, 0.25, 0.5721]]}}, "notes_on_the_results": {"notes": ["Through its 9 O, Ba1 shares faces with 5 Ba and 4 Fe, edges with 4 Ba, and corners with 8 Ba and 1 Fe. Through its 4 O and 5 F, Ba2 shares faces with 5 Ba, edges with 4 Ba and 4 Fe, and corners with 8 Ba. Through its 5 O, Fe shares faces with 4 Ba, edges with 4 Ba, and corners with 1 Ba and 4 Fe (Fe–O–Fe 161°).", "The relaxed crystal is itself among the listed phases, one built by analogy with a form of Sr₂FeO₃F.", "Occupations of the d shells' natural orbitals, out of 1 for each spin, with U = 2.5 eV on Fe: Fe, majority 1.00 × 3, 0.99, 0.98 and minority 0.28, 0.24, 0.14 × 2, 0.11."]}, "run_times": {"relaxation_and_ground_state": ["The learned potential PET-OMat, first guess at the structure, which DFT may not use (14 atoms): 9 s on 4 vCPUs (AMD EPYC).", "r²SCAN+U single point, 8 runs (14 atoms, spin-polarised): from 12 s (50 k-points) to 24 s (256 k-points) on 4 vCPUs (AMD EPYC), summing to 2.2 min.", "r²SCAN+U single point, 5 runs (28 atoms, spin-polarised): from 8 s (50 k-points, light settings) to 20 s (64 k-points, light settings) on 16 vCPUs (AMD EPYC), summing to 63 s.", "r²SCAN+U relaxation, 2 runs (spin-polarised, 6 steps): 12 s (14 atoms, 100 k-points) and 21 s (28 atoms, 18 k-points) on 16 vCPUs (AMD EPYC).", "r²SCAN+U single point (14 atoms, 100 k-points, light settings): 11 s on 4 vCPUs (AMD EPYC).", "r²SCAN+U single point with band energies, 2 runs (28 atoms, 100 k-points, spin-polarised): 21 s (bands at 19 k-points) and 29 s (bands at 40 k-points) on 16 vCPUs (AMD EPYC).", "Together these used 49 vCPU-minutes."]}}